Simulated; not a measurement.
{"formula": "WRh2Ir", "space_group": "Cmcm", "property": "Bader charges", "method": {"name": "r²SCAN, with Bader's analysis of the density", "program": "our DFT code", "known_error": "In our tests on over 100 crystals, our DFT code's and VASP's mean charges of an element differed by 0.01 e in the median, and by about 0.3 e at most, in perchlorates, where our DFT code's match a calculation with all the electrons."}, "notes": ["A Bader charge is not an oxidation state: in a salt it's usually smaller, and in an alloy it also counts how the atoms share the space.", "Our own script averages the atoms' charges, and gives any maximum of the density on a bond between two like atoms of a non-metal or metalloid to those atoms.", "Electrons between the atoms, as in an electride, count as an atom's unless the density has a maximum there.", "The values leave out spin–orbit coupling."], "values": {"mean_charges_e": {"W": 1.21, "Rh": -0.29, "Ir": -0.62}, "mean_basin_volumes_Å3": {"W": 12.7, "Rh": 14.0, "Ir": 16.1}}, "structure": {"cell": {"a": 5.467, "b": 9.51, "c": 4.362}, "sites": [["W", "4c", 0, 0.1685, 0.25], ["Rh", "8g", 0.2493, 0.9182, 0.25], ["Ir", "4c", 0, 0.6669, 0.25]], "relaxed_in": "r²SCAN", "starting_structure": "a calculated one from the Open Quantum Materials Database"}, "ground_state": {"method": "r²SCAN", "program": "our DFT code", "energy_above_hull_meV_per_atom": 3, "magnetic_order": "none"}, "run_times": {"this_property": ["Our DFT code, r²SCAN single point with Bader charges (8 atoms, 864 k-points): 38 s on 4 vCPUs (Intel Xeon)."]}}